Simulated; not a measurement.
{"fragment": "CCHCHCC", "formula": "C5H2", "covered_by": "Al*, 12 in the cell, or 13.2 a nm²", "face": "CoAl(110)", "about": "Part of a network of reactions for the thermal atomic layer deposition of CoAl on itself. The slab was cut from the crystal at rev-vdW-DF2's lattice (a = 2.839 Å), and is 6.2 Å thick, with its lowest 50% of atoms held and Al and Co outermost. It's the face that NiAl and RhAl have lowest in rev-vdW-DF2, and its surface energy is 5% above that of CoAl's own lowest, (210), at the middle of the film's range of chemical potentials. In rev-vdW-DF2's tests of this slab with Cl, CO and an adatom, a finer k-mesh than the energies' moved an energy of adsorption by up to 0.02 eV (0.8%), a wider cell (where the site was the same) by 0.006 eV (0.3%), and more held layers by 0.04 eV (1.9%), where the percentages are of those energies' mean size. The clean slab has no moment in rev-vdW-DF2, but r²SCAN+rVV10 has a magnetic state that is 41 meV an atom lower, which isn't used.", "method": "Plane-wave PAW DFT in our DFT code. rev-vdW-DF2 made the structures and vibrations, from starts that learned potentials proposed, and r²SCAN+rVV10, optB88-vdW and RPBE are single points on those structures. optB88-vdW is close kin to rev-vdW-DF2, so their agreement shows little. RPBE has no dispersion, so it binds large fragments too weakly, to the slab and to each other. A star marks what is adsorbed. Energies are electronic, with no zero-point energy unless they say so. PET-MAD ran with D3 dispersion. The slab is Al32Co32, with its lowest 32 atoms held, in a cell of 0.91 nm² by 25 Å, with a dipole correction. Its k-mesh is 2×2 shifted for structures and 3×3 shifted for energies, which are extrapolated from a Gaussian smearing of 0.2 eV. Each energy had a search for lower electronic states. rev-vdW-DF2's also tested for a magnet, and the other methods have spin only where it found one. In a bond or a structure the slab's atoms are marked (s) and the layer's (l), and z is from the slab's highest atom under the layer alone. Atoms count as bonded within 1.22 times the sum of their covalent radii plus 0.1 Å, and hollows of different stacking aren't told apart. Wavenumbers are with the slab held still, so by the reduced mass the stretch of a bond to one of its atoms is too low, by up to about half where that atom is much the lighter. The layer is held still too, so the stretch of a heavy atom's bond to one of its light atoms can be several times too low. The layer serves as the surface. Its atoms stay near their places in the lowest arrangement found in which all touch the slab, and none of the slab's moves by over about 1.8 Å. Each energy is taken against that layer alone. Whatever the equation names is added to the whole layer. Whether such a layer would form, or last at a process's temperature, isn't tested here.", "the_layer_alone_in_rev-vdW-DF2": {"copies_by_their_bonds": {"Al to 2 Al and 2 Co": 4, "Al to 1 Al and 2 Co": 4, "Al to 2 Al and 1 Co": 2, "Al to 2 Al": 2}, "contacts_of_bonding_length_between_copies": {"Al–Al": 30}}, "known_errors": ["Against 9 binding energies of H, O and small molecules on Ru, Rh and Ir, derived from measurements, the mean absolute error was 0.33 eV (29% of the mean size) in rev-vdW-DF2, 0.49 (43%) in r²SCAN+rVV10, 0.33 (29%) in optB88-vdW and 0.29 (25%) in RPBE. In rev-vdW-DF2, all of them were too strong. RPBE's error is mostly that of NH₃ and two alkanes, which it binds too weakly or not at all. In rev-vdW-DF2, 7 differences between them of over 0.2 eV (0.61 on average) were 25% off, and 100% had the right sign. So rev-vdW-DF2 missed our pass mark (0.2 eV and 25%, with differences under 50% off and 85% right in sign). Trends between faces are barely tested. No measured case had a halogen, a precursor or a large ligand, or was on Mo or a compound.", "That check is of clean faces. Among spectators only two values were checked, water's binding among O on Ru and CO's barrier to burning among O on Rh (with 0.44 of a layer, against the measured 0.5), and the mean absolute error was 0.18 eV (20% of the mean size) in rev-vdW-DF2, 0.33 (37%) in r²SCAN+rVV10, 0.18 (21%) in optB88-vdW and 0.27 (30%) in RPBE. These are too few for a pass.", "A lower arrangement may exist. A fragment that is no step's reactant has seldom had such a start.", "Of 161 random states and tops on covered faces, a search twice as long from another seed found one lower by over 0.1 eV for 29 (18%), by 1.12 eV at most, and only a higher one for 25. It found one for 1 of the 2 that had none.", "In 14 random cases with no spin in the narrower cells, VASP's r²SCAN+rVV10 gave the saddles' heights over their two ends within 0.008 eV of this program's on average (1.0% of their mean size), and 0.04 eV at worst."], "search": "The learned potential PET-MAD relaxed 112 starts, and then 96 changes to the lowest. Another learned potential relaxed the lowest again, with more starts. DFT relaxed 5 of the proposed structures.", "reaction": "5 CH4(g) → CCHCHCC* + 9 H2(g)", "its_energy_eV": {"covered": {"rev-vdW-DF2": 6.7, "r²SCAN+rVV10": 7.48, "optB88-vdW": 6.44, "RPBE": 8.05, "range": "1.61 eV, 22% of their mean size (1.04 eV without RPBE)", "signs": "agree"}, "clean": {"rev-vdW-DF2": 5.8, "r²SCAN+rVV10": 6.41, "optB88-vdW": 5.86, "RPBE": 7.22}}, "rise_from_the_clean_face_eV": {"rev-vdW-DF2": 0.91, "r²SCAN+rVV10": 1.07, "optB88-vdW": 0.59, "RPBE": 0.83, "range": "0.48 eV, 56% of their mean size (0.48 eV without RPBE)", "signs": "agree"}, "in_rev-vdW-DF2": {"bonded": "C to 2 Al; C to 1 Al; C to 3 Al", "bonded_on_the_clean_face": "C to 2 Al and 2 Co (×2); C to 1 Co", "bonds_to_the_slab_Å": {"C1–Al(l)": [1.97, 2.25], "C2–Al(l)": [2.38], "C7–Al(l)": [1.99, 1.99, 2.02]}, "own_bonds_Å": {"C1–C2": 1.25, "C2–C3": 1.4, "C3–H4": 1.09, "C3–C5": 1.38, "C5–H6": 1.1, "C5–C7": 1.44}, "bader_charge_e": -3.03, "bader_charges_e": {"C1": -0.79, "C2": -0.45, "C3": 0.02, "H4": 0.06, "C5": 0.01, "H6": 0.03, "C7": -1.91}, "work_function_eV": {"the_layer_alone": 4.51, "with_it": 4.12}, "wavenumbers_cm-1": "80 173 213 265 289 300 361 439 518 583 677 761 906 987 1084 1157 1349 1431 1946 3008 3082", "structure_Å": "C1 0.00 0.00 3.19; C2 -0.72 0.48 4.10; C3 -1.57 1.08 5.04; H4 -1.39 0.92 6.10; C5 -2.61 1.86 4.57; H6 -3.25 2.35 5.32; C7 -2.83 2.04 3.16; Al(l) 1.28 -0.85 1.94; Al(l) -1.49 1.13 1.94; Al(l) -3.00 3.82 2.28; Al(l) -4.15 0.86 2.24"}, "run_times": ["a search for a fragment's layers with the learned potential PET-MAD (84 atoms): 1,540 s on 16 vCPUs (AMD EPYC).", "anneals by molecular dynamics, and relaxations with a learned potential, and not DFT (76 atoms): 123 s on one shared H100.", "relaxations with a learned potential, and not DFT, 2 runs (76 to 83 atoms): 1 to 23 s each on one shared H100.", "rev-vdW-DF2 relaxation of a slab in our DFT code, 10 runs (76 to 83 atoms): 41 to 163 s each on 16 vCPUs (AMD EPYC, Intel Xeon).", "rev-vdW-DF2 single point on a slab in our DFT code, with a search for lower electronic states, 5 runs (76 to 83 atoms): 16 to 1,096 s each on 16 vCPUs (AMD EPYC, Intel Xeon).", "a search for a fragment's poses with the learned potential PET-MAD (83 atoms): 476 s on 16 vCPUs (AMD EPYC).", "r²SCAN+rVV10 single point on a slab in our DFT code, with a search for lower electronic states, 2 runs (76 to 83 atoms): 220 to 235 s each on 16 vCPUs (Intel Xeon).", "optB88-vdW single point on a slab in our DFT code, with a search for lower electronic states, 2 runs (76 to 83 atoms): 23 to 54 s each on 16 vCPUs (AMD EPYC).", "RPBE single point on a slab in our DFT code, with a search for lower electronic states, 2 runs (76 to 83 atoms): 25 to 48 s each on 16 vCPUs (AMD EPYC, Intel Xeon).", "rev-vdW-DF2 force constants of an adsorbate by finite differences in our DFT code, 2 runs (83 atoms): 235 to 390 s each on 16 vCPUs (Intel Xeon)."]}